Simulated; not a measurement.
{"formula": "SrWO4", "space_group": "I4_1/a", "property": "an insulator's quasiparticle gap, as photoemission measures it", "method": {"name": "G₀W₀, starting from the crystal as relaxed in r²SCAN", "program": "dft", "settings": {"start": "r²SCAN"}, "as_run": ["G₀W₀ from r²SCAN, by the DFT code, on the structure that r²SCAN relaxed in the DFT code, with the screening's full dependence on frequency and without spin–orbit coupling or phonons."], "by_quantity": ["band gap, least direct gap: G₀W₀ from r²SCAN"], "in_general": "One step of many-body perturbation theory corrects a starting functional's band edges for screened exchange and correlation. Excitons, phonons and spin–orbit coupling, which usually lower absorption edges, are left out. Started from r²SCAN it averaged 0.1 eV above 24 simple solids' measured gaps, and started from HSE06 0.3, scattering by 0.2. From r²SCAN, shallow filled d levels left gaps too narrow, by 1.4 eV in CuCl and 0.5 in ZnO, probably partly because our basis is incomplete. The DFT code calculates the quasiparticle levels. Our own scripts extrapolate them in plane waves and k-points, interpolate the corrections onto the crystal's denser bands, and for heavy atoms may estimate spin–orbit coupling from its effect in r²SCAN."}, "notes": ["G₀W₀ from r²SCAN, by the DFT code, on the structure that r²SCAN relaxed in the DFT code, with the screening's full dependence on frequency and without spin–orbit coupling or phonons."], "caution": "Some of these results are doubtful; see the notes after them.", "values": {"band_gap_by_G₀W₀_from_r²SCAN_in_eV": 7.08, "least_direct_gap_by_G₀W₀_from_r²SCAN_in_eV": 7.08, "excess_of_the_least_direct_gap_over_the_band_gap_by_G₀W₀_from_r²SCAN_in_eV": 0}, "structure": {"origin_choice": 2, "cell": {"a": 5.431, "c": 11.93}, "sites": [["Sr", "4a", 0, 0.25, 0.125], ["W", "4b", 0, 0.25, 0.625], ["O", "16f", 0.1411, 0.015, 0.7076]], "relaxed_in": "r²SCAN", "starting_structure": "a calculated one from the Materials Project"}, "notes_on_the_results": {"notes": ["Band gap by G₀W₀: 7.08 eV, direct, at Γ. Other k-points, in another valley or along a flat band, lie so near an edge in energy that whether the gap is direct is too close to tell. Taken at face value, the valence band is 0.03 eV lower at a point near k = (0, 0, 0.5) than at Γ, and the conduction band is 0.03 eV higher at a point near k = (0, 0, 0.5) than at Γ. Here k is in the reciprocal axes of the conventional cell.", "In r²SCAN, G₀W₀'s two edge states lie 4.97 eV apart. With bare exact exchange in place of r²SCAN's exchange and correlation they would lie 15.2 eV apart, so screening takes back 8.1 eV. The quasiparticles' weights Z are 0.77 at the top and 0.82 at the bottom.", "Convergence: 32 k-points, with the screening and the empty bands cut off at 100 eV, give an unconverged 6.95 eV. Extrapolating the mesh, from 16 and 32 points, changes that by 0.00 eV. Extrapolating the basis, by runs with harder PAW files and cutoffs of up to 260 eV on a coarser mesh, and by a remainder that is fitted to higher cutoffs in small cells, changes it by +0.13 eV. The numerical error is about ±0.06 eV, mostly from the basis.", "Spin–orbit coupling narrows r²SCAN's gap by 0.05 eV, and with its effect on each edge G₀W₀ would give about 7.03 eV."], "on_the_method": {"caveats": ["The numerical error is about ±0.06 eV, mostly from the basis."], "uncertainty_of_the_calculation": {"band gap": "0.06 eV"}}}, "run_times": {"this_calculation": ["G₀W₀@r²SCAN quasiparticle energies with their ground state, 5 runs (12 atoms): from 15 s (4 k-points, 448 bands, 100 eV screening cutoff) to 62 s (32 k-points, 448 bands, 100 eV screening cutoff) on 4 vCPUs (Intel Xeon), summing to 3.1 min.", "G₀W₀@r²SCAN quasiparticle energies with their ground state (12 atoms, 4 k-points, 1,737 bands, 260 eV screening cutoff): 23 s on 16 vCPUs (Intel Xeon).", "r²SCAN single point with band energies (12 atoms, 75 k-points, bands at 5 k-points): 11 s on 4 vCPUs (Intel Xeon).", "r²SCAN+SOC single point with band energies (12 atoms, 75 k-points, with a search for the band edges over many further k-points): 35 s on 16 vCPUs (Intel Xeon).", "Together these used 29 vCPU-minutes."]}}